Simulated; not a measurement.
{"material": "amorphous SiO₂/largely crystalline HfO₂ with an oxide layer of 50% La and 50% Zr, at 3.6×10¹⁴ cations/cm²", "family": "thinner and thicker dipole layers between amorphous silica and largely crystalline hafnia", "design": {"dopant": "La", "codopant": "Zr", "share": 50, "cations": 4}, "added_cations_1e14_per_cm2": {"La": 1.81, "Zr": 1.81}, "method": "Learned potentials made this structure. NEP89 quenched the two films, and PET-MAD relaxed them, and then, with every mass set to 25 u, melted the middle of the stack at 5000 K, held it at 3200 K for 4.5 ps, cooled it to 1400 K in 9 ps and then to 100 K, and relaxed it. r²SCAN at 500 eV (PAW, Γ point, dipole correction) then relaxed it for up to 12 steps, towards 0.12 eV/Å. Atoms tagged 0 stayed where the potentials put them, and those tagged 2 moved as one body. The undoped stacks' and crystalline oxides' values were calculated beforehand in the DFT code, with the same PAW files. A threshold shift is the vacuum step of a blank, which is the same stack with a layer of HfO₂, less this stack's. The blank's layer has as many cations as this one. What HSE06 adds to the blank is taken from a blank with eight. No cell was tested for whether bonds still join the silica to the hafnia.", "check_against_measurements": "At this dose the method failed its check. With La, Al and Y, mean shifts from the blank were 0.165 V off, where predicting no shift gives 0.166, though the three came out in the measured order. From the stack with no layer, which wasn't the check's zero, they were 0.05 V off. The measured values were interpolated or scaled from other doses, and the other elements and quantities are unchecked at this one. Measured with La alone, in other stacks: −55 mV for each 10¹⁴/cm² (Suarez-Segovia et al., IEEE Electron Device Letters), and −0.35 V from a cap of unknown dose (Sato et al., VLSI Symposium 2008). No measured shift was compared for Zr.", "limits": "There is no silicon channel, gate metal or fixed charge, and the layer was put at the interface by hand. The potentials have no explicit long-range electrostatics. PET-MAD's energies favour large dipoles more than r²SCAN's do, so it probably exaggerates differences between layers. The slab's free faces can set its gap. The melt's height is fixed by an assumed volume for each oxide, which the added thickness mostly repeats.", "note": "This is one small glass. Its step scatters from glass to glass by 0.6 to 1.2 V, depending on the layer, so only the mean of many is a prediction. A state's shares are as the DFT code divides it among the atoms, and another division would give other shares.", "zero_of_the_shifts": "The blank only adds HfO₂ to HfO₂, which should shift nothing, yet its vacuum step lies 0.21 ± 0.05 V from that of the stack with no layer, for an unknown cause. So the zero of these shifts is unsure by about that much, and those from the blank were mostly more negative than the measured ones.", "threshold_shift_of_all_cells_V": {"mean": -0.257, "standard_error": 0.071, "cells": 127, "mean_from_the_stack_with_no_layer": -0.046}, "left_out_of_the_mean_because": "the gap was under 0.2 eV", "r2SCAN": {"vacuum_step_hafnia_less_silica_eV": -3.584, "slab_gap_eV": 0.034, "highest_filled_state_shares": {"O": 0.96, "Si": 0.04, "Hf": 0.0, "La": 0.0, "Zr": 0.0}, "lowest_empty_state_shares": {"O": 0.4, "Si": 0.0, "Hf": 0.57, "La": 0.03, "Zr": 0.0}, "threshold_shift_V": 1.946, "largest_force_left_eV_per_angstrom": 0.032, "dopants": {"La": {"effective_coordination_number": 5.84, "oxygen_bond_angstrom": 2.466, "share_of_its_oxygens_on_Si": 0.54, "share_of_its_oxygens_on_Hf": 0.77}, "Zr": {"effective_coordination_number": 4.36, "oxygen_bond_angstrom": 1.996, "share_of_its_oxygens_on_Si": 0.56, "share_of_its_oxygens_on_Hf": 0.56}}, "Si_O_Si_bridges": 42, "oxygens_on_one_Si": 12, "O_O_bonds": 0}, "structure_from_the_learned_potentials": {"cell_angstrom": [10.5, 10.5, 28.0], "elements": "O O Si O Si O Si O O O O Si O Si O O Si O O O O O O Si O O O O Si O O O Si Si Si O O Si O O Si O Si O O Si Si O O Si O Si Si O Si Si O O O O O O O O O O O Si O O Si Si O O Hf Hf O O O Hf Hf O O O O Hf Hf O Hf O Hf Hf O O O O O O O Hf Hf O O O O O O O O O Hf Hf O O O Hf Hf O O Hf O Hf O O O O Hf O Hf Hf O Hf Hf O O O O O Hf O Hf O O O O La O O O O O La Zr Zr O", "tags": "00001100111011010101000000110000100001011011001110101111010001100100101011122122111212212221211121221111211112211212122221222111222112221212122111111111111", "positions_angstrom": [[2.664, 7.051, 7.498], [5.564, 3.476, 7.969], [6.219, 0.589, 6.999], [2.446, 10.055, 8.909], [4.984, 3.801, 11.933], [7.248, 5.599, 17.557], [6.163, 3.412, 6.469], [1.375, 8.033, 5.465], [5.952, 6.761, 14.944], [6.601, 6.5, 10.075], [9.084, 9.272, 11.308], [8.824, 4.387, 7.287], [6.459, 3.524, 12.575], [7.373, 3.836, 13.907], [7.292, 1.156, 8.111], [9.965, 4.352, 11.94], [5.41, 6.345, 5.976], [4.096, 7.033, 9.922], [6.736, 7.254, 5.666], [0.163, 0.154, 9.819], [0.376, 8.959, 7.717], [8.032, 5.595, 7.967], [9.531, 3.603, 8.527], [0.558, 3.048, 8.549], [3.46, 4.846, 8.548], [6.916, 9.828, 6.265], [3.912, 3.312, 13.095], [9.492, 1.664, 11.497], [0.179, 8.973, 6.118], [4.008, 6.889, 5.281], [3.392, 2.081, 8.57], [5.607, 4.732, 5.652], [0.063, 2.927, 11.484], [7.649, 8.38, 6.457], [3.836, 6.4, 8.425], [9.908, 4.815, 6.146], [5.872, 1.86, 6.002], [9.859, 7.844, 10.979], [5.21, 6.528, 7.574], [0.794, 8.227, 10.251], [0.39, 9.891, 13.967], [7.77, 8.082, 8.067], [5.295, 6.706, 10.993], [9.111, 6.906, 9.93], [9.162, 8.438, 5.819], [3.307, 0.58, 7.947], [7.811, 6.78, 9.01], [0.646, 10.299, 12.427], [1.342, 8.696, 14.459], [0.934, 4.253, 6.041], [8.28, 5.187, 13.698], [4.21, 3.451, 8.833], [10.006, 0.127, 11.27], [3.34, 0.38, 14.256], [0.974, 9.433, 9.134], [5.354, 7.807, 13.816], [0.987, 2.714, 5.419], [4.661, 3.322, 10.437], [1.383, 4.032, 7.57], [1.86, 5.415, 5.408], [4.829, 0.07, 7.695], [0.93, 3.042, 10.11], [3.71, 7.429, 14.06], [2.594, 0.757, 6.492], [7.766, 3.491, 6.487], [9.279, 9.886, 14.26], [0.278, 0.039, 5.612], [2.464, 6.873, 5.878], [5.653, 7.738, 12.219], [0.528, 1.597, 7.801], [9.795, 5.518, 13.085], [1.073, 1.298, 6.271], [4.72, 5.237, 16.949], [1.163, 2.518, 12.569], [8.94, 5.057, 18.552], [2.509, 8.75, 22.298], [1.039, 8.753, 20.904], [7.608, 0.043, 18.927], [9.01, 8.761, 20.697], [2.511, 1.748, 22.297], [8.911, 8.883, 18.568], [7.693, 1.052, 16.649], [4.945, 7.043, 18.888], [1.364, 0.002, 22.719], [10.059, 4.883, 16.94], [2.51, 5.246, 22.295], [10.427, 3.5, 21.182], [2.25, 1.697, 17.108], [7.764, 5.252, 22.282], [3.808, 6.999, 22.668], [5.173, 7.001, 21.192], [6.19, 10.4, 17.472], [3.807, 10.5, 22.673], [9.9, 6.984, 12.351], [7.278, 8.522, 17.391], [0.378, 5.636, 14.272], [9.01, 1.751, 20.7], [7.652, 3.296, 18.416], [1.042, 5.249, 20.899], [5.171, 0.0, 21.195], [3.388, 5.43, 18.585], [4.724, 8.863, 16.915], [5.396, 9.276, 14.428], [9.655, 6.99, 18.844], [3.756, 8.754, 20.712], [6.368, 3.872, 15.218], [10.164, 3.404, 19.057], [4.91, 3.558, 19.004], [4.907, 10.485, 19.036], [6.286, 8.752, 20.899], [5.174, 3.5, 21.192], [1.154, 3.568, 17.108], [2.33, 7.106, 18.824], [6.288, 1.749, 20.905], [2.243, 9.046, 16.836], [10.429, 7.001, 21.181], [5.982, 7.015, 17.001], [9.061, 7.004, 22.65], [6.618, 10.499, 22.717], [7.763, 8.752, 22.284], [9.014, 5.253, 20.697], [3.393, 9.178, 15.1], [1.363, 3.501, 22.719], [9.059, 0.004, 22.66], [3.76, 1.748, 20.711], [2.4, 3.619, 18.697], [3.611, 1.8, 18.608], [2.174, 5.425, 16.815], [7.765, 1.75, 22.288], [10.425, 0.004, 21.185], [3.808, 3.496, 22.668], [1.033, 0.103, 17.41], [8.837, 1.701, 18.587], [6.288, 5.252, 20.898], [6.618, 3.504, 22.713], [1.366, 6.998, 22.713], [2.104, 3.438, 15.265], [9.058, 3.502, 22.653], [3.422, 8.742, 18.623], [3.76, 5.247, 20.712], [6.066, 3.642, 17.241], [1.042, 1.752, 20.903], [6.62, 7.003, 22.712], [10.156, 1.82, 16.974], [10.048, 9.17, 16.954], [3.662, 5.142, 14.765], [5.143, 1.754, 17.157], [8.418, 2.603, 14.177], [10.199, 0.063, 19.042], [2.38, 10.498, 18.937], [4.809, 5.432, 11.921], [0.49, 6.996, 16.14], [2.415, 2.055, 13.909], [9.094, 1.131, 15.232], [0.743, 0.734, 14.928]]}, "structure_after_r2SCAN": {"cell_angstrom": [10.5, 10.5, 28.0], "elements": "O O Si O Si O Si O O O O Si O Si O O Si O O O O O O Si O O O O Si O O O Si Si Si O O Si O O Si O Si O O Si Si O O Si O Si Si O Si Si O O O O O O O O O O O Si O O Si Si O O Hf Hf O O O Hf Hf O O O O Hf Hf O Hf O Hf Hf O O O O O O O Hf Hf O O O O O O O O O Hf Hf O O O Hf Hf O O Hf O Hf O O O O Hf O Hf Hf O Hf Hf O O O O O Hf O Hf O O O O La O O O O O La Zr Zr O", "tags": "00001100111011010101000000110000100001011011001110101111010001100100101011122122111212212221211121221111211112211212122221222111222112221212122111111111111", "positions_angstrom": [[2.664, 7.051, 7.498], [5.564, 3.476, 7.969], [6.219, 0.589, 6.999], [2.446, 10.055, 8.909], [5.04, 3.912, 11.862], [7.325, 5.891, 17.366], [6.163, 3.412, 6.469], [1.375, 8.033, 5.465], [6.093, 7.033, 14.775], [6.597, 6.454, 10.029], [9.072, 9.406, 11.284], [8.824, 4.387, 7.287], [6.534, 3.651, 12.437], [7.418, 4.022, 13.758], [7.292, 1.156, 8.111], [9.931, 4.526, 11.799], [5.41, 6.345, 5.976], [4.082, 7.074, 9.907], [6.736, 7.254, 5.666], [0.12, 0.218, 9.731], [0.376, 8.959, 7.717], [8.032, 5.595, 7.967], [9.531, 3.603, 8.527], [0.558, 3.048, 8.549], [3.46, 4.846, 8.548], [6.916, 9.828, 6.265], [3.973, 3.44, 13.026], [9.466, 1.794, 11.43], [0.179, 8.973, 6.118], [4.008, 6.889, 5.281], [3.392, 2.081, 8.57], [5.607, 4.732, 5.652], [0.02, 3.064, 11.434], [7.649, 8.38, 6.457], [3.836, 6.4, 8.425], [9.908, 4.815, 6.146], [5.872, 1.86, 6.002], [9.83, 7.976, 10.942], [5.21, 6.528, 7.574], [0.778, 8.317, 10.254], [0.476, 10.076, 13.809], [7.77, 8.082, 8.067], [5.32, 6.79, 10.922], [9.078, 6.975, 9.962], [9.162, 8.438, 5.819], [3.307, 0.58, 7.947], [7.819, 6.786, 8.99], [0.704, 10.514, 12.284], [1.442, 8.88, 14.268], [0.934, 4.253, 6.041], [8.295, 5.384, 13.585], [4.21, 3.451, 8.833], [9.979, 0.262, 11.173], [3.412, 0.608, 14.107], [0.96, 9.486, 9.104], [5.463, 8.044, 13.641], [0.987, 2.714, 5.419], [4.665, 3.379, 10.425], [1.383, 4.032, 7.57], [1.86, 5.415, 5.408], [4.829, 0.07, 7.695], [0.959, 3.073, 10.111], [3.823, 7.651, 13.902], [2.594, 0.757, 6.492], [7.766, 3.491, 6.487], [9.369, 10.09, 14.107], [0.278, 0.039, 5.612], [2.464, 6.873, 5.878], [5.728, 7.894, 12.057], [0.528, 1.597, 7.801], [9.812, 5.669, 12.97], [1.073, 1.298, 6.271], [4.801, 5.538, 16.75], [1.043, 2.752, 12.634], [9.019, 5.358, 18.348], [2.616, 9.068, 22.086], [1.146, 9.071, 20.692], [7.712, 0.355, 18.74], [9.117, 9.079, 20.485], [2.618, 2.066, 22.085], [9.009, 9.192, 18.353], [7.789, 1.334, 16.461], [5.039, 7.353, 18.688], [1.471, 0.319, 22.506], [10.121, 5.163, 16.75], [2.618, 5.564, 22.083], [10.534, 3.817, 20.97], [2.346, 1.994, 16.903], [7.871, 5.57, 22.07], [3.916, 7.317, 22.456], [5.28, 7.318, 20.98], [6.293, 10.696, 17.288], [3.914, 10.817, 22.461], [9.902, 7.17, 12.344], [7.365, 8.813, 17.221], [0.416, 5.75, 14.145], [9.117, 2.068, 20.488], [7.757, 3.592, 18.21], [1.149, 5.567, 20.687], [5.278, 0.318, 20.983], [3.475, 5.734, 18.383], [4.819, 9.169, 16.718], [5.483, 9.521, 14.227], [9.736, 7.297, 18.606], [3.863, 9.072, 20.5], [6.39, 4.108, 15.042], [10.266, 3.71, 18.854], [5.01, 3.878, 18.811], [5.014, 10.778, 18.845], [6.393, 9.07, 20.687], [5.282, 3.817, 20.98], [1.243, 3.884, 16.907], [2.435, 7.407, 18.689], [6.395, 2.066, 20.693], [2.324, 9.292, 16.655], [10.536, 7.319, 20.969], [6.067, 7.313, 16.802], [9.168, 7.322, 22.438], [6.725, 10.816, 22.505], [7.87, 9.07, 22.072], [9.121, 5.57, 20.485], [3.491, 9.408, 14.914], [1.47, 3.818, 22.507], [9.166, 0.321, 22.448], [3.867, 2.065, 20.499], [2.504, 3.911, 18.492], [3.701, 2.098, 18.395], [2.231, 5.743, 16.647], [7.872, 2.067, 22.076], [10.532, 0.321, 20.973], [3.915, 3.814, 22.456], [1.142, 0.386, 17.179], [8.95, 2.004, 18.372], [6.395, 5.57, 20.686], [6.726, 3.822, 22.501], [1.473, 7.316, 22.501], [2.216, 3.718, 15.116], [9.165, 3.82, 22.441], [3.517, 9.038, 18.421], [3.867, 5.564, 20.5], [6.16, 3.957, 17.064], [1.149, 2.07, 20.691], [6.727, 7.32, 22.5], [10.254, 2.124, 16.756], [10.116, 9.492, 16.74], [3.786, 5.373, 14.524], [5.242, 2.054, 16.988], [8.487, 2.823, 14.032], [10.315, 0.375, 18.83], [2.49, 10.803, 18.722], [4.846, 5.552, 11.93], [0.532, 7.246, 15.904], [2.444, 2.267, 13.812], [9.189, 1.349, 15.052], [0.849, 0.882, 14.828]]}, "run_times": ["melt and quench of 2 cells with the learned potential PET-MAD, 64 runs (155 atoms): 3,767 to 5,596 s each on 4 vCPUs (AMD EPYC, Intel Xeon).", "r²SCAN relaxation, 128 runs (155 atoms): 109 to 782 s each on 16 vCPUs (AMD EPYC, Intel Xeon).", "HSE06 single point, 3 runs (155 atoms): 532 to 714 s each on 16 vCPUs (AMD EPYC, Intel Xeon)."]}